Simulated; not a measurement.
{"formula": "K3Sr2OsO6", "space_group": "C2/m", "property": "electric field gradients and quadrupole couplings", "method": {"name": "r²SCAN", "program": "dft", "known_error": "These runs use the DFT code's usual PAW data, as the ground state did."}, "notes": ["The gradients are for atoms at rest. Vzz is the tensor's principal value of largest size. A coupling is the size of eQVzz/h, for the isotope's tabulated quadrupole moment Q (Stone, IAEA, INDC(NDS)-0833, 2021). A site's number counts its element's sites in the structure's order.", "Spin–orbit coupling is left out, which can move the gradients at and beside Os. In our tests it moved some heavy elements' by next to nothing, and Bi's in Bi₂Se₃ by over half.", "We haven't compared a gradient at Os with measurement, so the known error doesn't cover it.", "The gradients are those of the magnetic state, whose order, uneven filling of the orbitals or slight distortion can give a site a gradient or an asymmetry that the structure's symmetry forbids. Where it makes a site's atoms differ, the largest is given. An NQR line leaves out the hyperfine field of that order, which would split it.", "The gradient at Os depends on how its open d shell is filled, which spin–orbit coupling, left out here, can change. In our tests on four salts of Fe with nearly degenerate d orbitals, the splittings were mostly 1.6 to 3 times too large.", "The remaining notes are on the crystal's structure and ground state.", "With spin–orbit coupling a gap in r²SCAN is usually too narrow, so it needn't be nearer the real one than the gap without.", "The magnetic orders were compared without spin–orbit coupling, which is strong on Os, and can change which is lowest.", "r²SCAN can choose the wrong magnetic order, or give one to a crystal that really has none."], "caution": "The crystal's structure or ground state is in some doubt; see the notes after the results.", "values": {"sites": {"K1": {"Vzz_1e21_V_per_m2": -6.61, "asymmetry": 0.36, "isotope": "39K", "quadrupole_coupling_size_MHz": 9.63, "highest_NQR_line_MHz": 4.92}, "K2": {"Vzz_1e21_V_per_m2": -4.79, "asymmetry": 0.16, "isotope": "39K", "quadrupole_coupling_size_MHz": 6.98, "highest_NQR_line_MHz": 3.5}, "Sr": {"Vzz_1e21_V_per_m2": 9.95, "asymmetry": 0.04, "isotope": "87Sr", "quadrupole_coupling_size_MHz": 73.4, "highest_NQR_line_MHz": 12.2}, "Os": {"Vzz_1e21_V_per_m2": -0.96, "asymmetry": 0.58, "Vzz_axis": "at 18° to its shortest bond (to O)", "isotope": "189Os", "quadrupole_coupling_size_MHz": 19.9, "highest_NQR_line_MHz": 10.5}, "O1": {"Vzz_1e21_V_per_m2": 7.71, "asymmetry": 0.07, "isotope": "17O", "quadrupole_coupling_size_MHz": 4.77, "highest_NQR_line_MHz": 1.43}, "O2": {"Vzz_1e21_V_per_m2": 7.81, "asymmetry": 0.05, "isotope": "17O", "quadrupole_coupling_size_MHz": 4.83, "highest_NQR_line_MHz": 1.45}}}, "structure": {"cell": {"a": 6.058, "b": 10.489, "c": 6.421, "beta": 108.48}, "sites": [["K", "2a", 0, 0, 0], ["K", "4g", 0, 0.337, 0], ["Sr", "4h", 0, 0.1669, 0.5], ["Os", "2d", 0, 0.5, 0.5], ["O", "4i", 0.2878, 0, 0.687], ["O", "8j", 0.2004, 0.3626, 0.6888]], "relaxed_in": "r²SCAN", "starting_structure": "a calculated one from the Alexandria database"}, "ground_state": {"method": "r²SCAN", "program": "dft", "energy_above_hull_meV_per_atom": 11, "magnetic_order": "antiferromagnetic"}, "notes_on_the_results": {"notes": ["By Löwdin's projections in the DFT code, Os's d orbitals hold 5.73 electrons, and dxy + dx²−y² − (dxz + dyz)/2 − dz² is +0.01, with z along the axis of Vzz. These counts move charge from anions to cations, so they compare only between sites with like neighbours, and to about 0.03 electron. A positive imbalance makes Vzz more positive, but uneven p orbitals, which aren't counted, often outweigh it.", "The remaining notes are on the crystal's structure and ground state.", "Without a U, the gap in r²SCAN of a compound with moments on an open d shell can be several times too narrow."]}, "run_times": {"this_property": ["r²SCAN single point with electric field gradients (24 atoms, 108 k-points, spin-polarised): 61 s on 4 vCPUs (Intel Xeon).", "r²SCAN single point (24 atoms, 108 k-points, spin-polarised): 62 s on 16 vCPUs (Intel Xeon).", "Together these used 21 vCPU-minutes."]}}